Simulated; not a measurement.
{"material": "Bi₂Te₂S on Cu₂WS₄", "family": "stacked monolayers of unlike semiconductors", "design": {"first": "Cu2WS4", "second": "Bi2Te2S"}, "what": "The band offsets of one monolayer on another. The barrier for an electron is the second sheet's conduction edge less the first's, and for a hole the first's valence edge less the second's. Where a sheet's two faces are of different elements, the one named last faces the other sheet. A polar sheet's free structure may be given either way up. No sheet's stability was tested. Structures are Cartesian, in Å.", "method": "The programs are VASP 6.6.1 (our patched build r9) and our DFT code, both without spin polarisation. Each free sheet is relaxed in r²SCAN+rVV10 in VASP, within its structure type, after a rough relaxation in PBEsol. Its band edges against the vacuum are from HSE06 in VASP, plus a shift by spin–orbit coupling. Its r²SCAN edges, which are given for comparison, are also VASP's, without the coupling. For Cu₂WS₄, the spin–orbit shift is from r²SCAN in VASP. For Bi₂Te₂S, the spin–orbit shift is the difference between HSE06's bands with and without the coupling, in our DFT code. That sheet's bands are then interpolated onto a finer k-mesh, with the help of r²SCAN's bands with the coupling, also from our DFT code. A slightly strained common cell gives the spacing, the binding and the dipole that joining makes, which is added to the offsets. The stack is relaxed in r²SCAN+rVV10 in VASP, with no dipole correction, and then in our DFT code, with a dipole correction, to forces of 0.03 eV/Å. Its binding and dipole are from single points in r²SCAN+rVV10 in our DFT code, with a dipole correction and without spin–orbit coupling. The common cell stands for a twisted or incommensurate stack, on which the spacing and binding depend. The sheets' mixing of states and screening of each other are left out, as are excitons, and an alloy is one ordered cell. The check against measurements used only VASP, with spin–orbit shifts from r²SCAN, so the steps in our DFT code are untested against measurement.", "check_against_measurements": {"summary": "No barrier for electrons was scored against a measurement in this family. Five between dichalcogenides of Mo, W or Pt were missed by 0.07 eV on average (Baranowski 2017, Li 2021, Catanzaro 2023, Zhao 2024, Zhang 2025). The one that was found for another sheet, from MoS₂ into BN, is converted from two measurements for holes that disagree (Xing 2020, Huberich 2026), and the calculation is 1.3 eV under their mean. The barrier for holes failed its check, mostly through doubtful measurements that it missed by up to 2.8 eV, as from WSe₂ into SnS₂ (Zribi 2019). It was 0.4 to 0.5 eV too small into BN from three dichalcogenides (Ulstrup 2019, Sushko 2020, Magorrian 2022), and 0.4 too large from MoSe₂ into PbI₂ (Xiao 2020). From WS₂ into GaS it is 0.97 eV, against 0.58 for stoichiometric GaS and 0.92 for a sulphur-poor film (Lu 2021). The least change below is a guess from those misses. No binding energy was checked.", "properties": {"barrier for electrons": {"bar": "unchecked", "least_change_taken_as_resolved": "0.6 eV"}}, "failed": {"barrier for holes": "an error in a change of 1.12 eV, against a bar of 0.35 and 1.07 for predicting no change, mostly through three doubtful measurements among nine"}}, "caution": "Some of these results are doubtful; see the notes after them.", "first": {"name": "Cu2WS4", "formula": "Cu2WS4", "structure_type": "tetrahedra that share edges", "edges_against_the_facing_vacuum_eV": {"r2SCAN": {"valence": -5.864, "conduction": -4.085}, "HSE06": {"valence": -6.38, "conduction": -3.859}, "HSE06_with_spin_orbit_shift": {"valence": -6.376, "conduction": -3.891}}, "edges_in_this_cell's_zone": ["0.82 Å⁻¹ from Γ", "0.06 Å⁻¹ from Γ"], "gap_eV": 2.485, "least_direct_gap_eV": 2.894, "vacuum_rise_from_far_to_facing_side_eV": 0.0, "before_relaxing": {"symbols": ["Cu", "S", "S", "W", "S", "S", "Cu"], "cell": [[5.444, 0.0, 0.0], [0.0, 5.444, 0.0], [0.0, 0.0, 16.394408]], "positions": [[2.722, 0.0, 8.197204], [1.296216, 1.296216, 7.0], [4.147784, 1.296216, 9.394408], [0.0, 0.0, 8.197204], [1.296216, 4.147784, 9.394408], [4.147784, 4.147784, 7.0], [0.0, 2.722, 8.197204]]}, "relaxed": {"symbols": ["Cu", "S", "S", "W", "S", "S", "Cu"], "cell": [[5.394878, 0.0, 0.0], [0.0, 5.394878, 0.0], [0.0, 0.0, 16.58232]], "positions": [[2.697439, 0.0, 8.29116], [1.288428, 1.288428, 7.0], [4.10645, 1.288428, 9.58232], [0.0, 0.0, 8.29116], [1.288428, 4.10645, 9.58232], [4.10645, 4.10645, 7.0], [0.0, 2.697439, 8.29116]]}}, "second": {"name": "Bi2Te2S", "formula": "Bi2Te2S", "structure_type": "five planes, like Bi₂Te₃", "edges_against_the_facing_vacuum_eV": {"r2SCAN": {"valence": -5.664, "conduction": -4.424}, "HSE06": {"valence": -5.842, "conduction": -4.404}, "HSE06_with_spin_orbit_shift": {"valence": -5.607, "conduction": -5.032}}, "edges_in_this_cell's_zone": ["0.12 Å⁻¹ from Γ", "Γ"], "gap_eV": 0.576, "least_direct_gap_eV": 0.724, "vacuum_rise_from_far_to_facing_side_eV": 0.0, "before_relaxing": {"symbols": ["Te", "Bi", "S", "Bi", "Te"], "cell": [[4.5, 0.0, 0.0], [-2.25, 3.897114, 0.0], [0.0, 0.0, 18.231097]], "positions": [[0.0, 0.0, 7.0], [0.0, 2.598076, 8.5], [2.25, 1.299038, 9.115549], [0.0, 0.0, 9.731097], [0.0, 2.598076, 11.231097]]}, "relaxed": {"symbols": ["Te", "Bi", "S", "Bi", "Te"], "cell": [[4.242655, 0.0, 0.0], [-2.121328, 3.674247, 0.0], [0.0, 0.0, 21.050007]], "positions": [[0.0, 0.0, 7.0], [0.0, 2.449498, 8.779352], [2.121328, 1.224749, 10.525004], [-0.0, 0.0, 12.270655], [0.0, 2.449498, 14.050007]]}}, "alignment": "type I, with both carriers lowest in Bi₂Te₂S", "barriers_from_first_into_second_eV": {"electron": -1.177, "hole": -0.732}, "stack": {"principal_strains": [[0.0109, -0.0084], [0.0087, -0.0105]], "spacing_A": 3.296, "rigid_binding_meV_per_A2": 13.1, "rise_of_second_sheet_by_the_dipole_eV": -0.037, "before_relaxing": {"symbols": ["Cu", "S", "S", "W", "S", "S", "Cu", "Cu", "S", "S", "W", "S", "S", "Cu", "Cu", "S", "S", "W", "S", "S", "Cu", "Cu", "S", "S", "W", "S", "S", "Cu", "Cu", "S", "S", "W", "S", "S", "Cu", "Cu", "S", "S", "W", "S", "S", "Cu", "Cu", "S", "S", "W", "S", "S", "Cu", "Cu", "S", "S", "W", "S", "S", "Cu", "Te", "Bi", "S", "Bi", "Te", "Te", "Bi", "S", "Bi", "Te", "Te", "Bi", "S", "Bi", "Te", "Te", "Bi", "S", "Bi", "Te", "Te", "Bi", "S", "Bi", "Te", "Te", "Bi", "S", "Bi", "Te", "Te", "Bi", "S", "Bi", "Te", "Te", "Bi", "S", "Bi", "Te", "Te", "Bi", "S", "Bi", "Te", "Te", "Bi", "S", "Bi", "Te", "Te", "Bi", "S", "Bi", "Te", "Te", "Bi", "S", "Bi", "Te", "Te", "Bi", "S", "Bi", "Te", "Te", "Bi", "S", "Bi", "Te", "Te", "Bi", "S", "Bi", "Te"], "cell": [[15.278076, 0.0, 0.0], [0.294542, 15.275238, 0.0], [0.0, 0.0, 27.124327]], "positions": [[2.020213, 5.728214, 8.29116], [1.971659, 7.637619, 7.0], [3.928326, 5.642858, 9.58232], [0.147271, 7.637619, 8.29116], [4.005253, 9.632379, 9.58232], [5.961921, 7.637619, 7.0], [2.093848, 9.547024, 8.29116], [5.913367, 9.547024, 8.29116], [5.864813, 11.456428, 7.0], [7.821481, 9.461668, 9.58232], [4.040425, 11.456428, 8.29116], [7.898408, 13.451189, 9.58232], [9.855075, 11.456428, 7.0], [5.987002, 13.365833, 8.29116], [2.167483, 13.365833, 8.29116], [1.824388, -0.0, 7.0], [4.075597, 13.280477, 9.58232], [0.0, 0.0, 8.29116], [3.857983, 1.99476, 9.58232], [5.81465, 0.0, 7.0], [1.946577, 1.909405, 8.29116], [5.766096, 1.909405, 8.29116], [5.717542, 3.818809, 7.0], [7.67421, 1.824049, 9.58232], [3.893154, 3.818809, 8.29116], [7.751137, 5.81357, 9.58232], [9.707804, 3.818809, 7.0], [5.839732, 5.728214, 8.29116], [9.659251, 5.728214, 8.29116], [9.610697, 7.637619, 7.0], [11.567364, 5.642858, 9.58232], [7.786309, 7.637619, 8.29116], [11.644291, 9.632379, 9.58232], [13.600959, 7.637619, 7.0], [9.732886, 9.547024, 8.29116], [13.552405, 9.547024, 8.29116], [13.503851, 11.456428, 7.0], [0.182443, 9.461668, 9.58232], [11.679463, 11.456428, 8.29116], [0.25937, 13.451189, 9.58232], [2.216037, 11.456428, 7.0], [13.626041, 13.365833, 8.29116], [9.806521, 13.365833, 8.29116], [9.463426, -0.0, 7.0], [11.714635, 13.280477, 9.58232], [7.639038, 0.0, 8.29116], [11.497021, 1.99476, 9.58232], [13.453688, -0.0, 7.0], [9.585615, 1.909405, 8.29116], [13.405134, 1.909405, 8.29116], [13.35658, 3.818809, 7.0], [0.035172, 1.824049, 9.58232], [11.532192, 3.818809, 8.29116], [0.112099, 5.81357, 9.58232], [2.068766, 3.818809, 7.0], [13.47877, 5.728214, 8.29116], [14.785535, 11.371841, 20.124327], [13.055244, 9.674593, 18.344975], [12.422036, 12.050741, 16.599323], [14.785535, 11.371841, 14.853672], [13.055244, 9.674593, 13.07432], [13.688452, 7.298444, 20.124327], [11.958161, 5.601196, 18.344975], [11.324953, 7.977344, 16.599323], [13.688452, 7.298444, 14.853672], [11.958161, 5.601196, 13.07432], [12.591369, 3.225048, 20.124327], [10.861078, 1.527799, 18.344975], [10.22787, 3.903947, 16.599323], [12.591369, 3.225048, 14.853672], [10.861078, 1.527799, 13.07432], [11.788828, 14.426888, 20.124327], [10.058537, 12.72964, 18.344975], [9.425329, 15.105788, 16.599323], [11.788828, 14.426888, 14.853672], [10.058537, 12.72964, 13.07432], [10.691745, 10.353492, 20.124327], [8.961454, 8.656243, 18.344975], [8.328246, 11.032392, 16.599323], [10.691745, 10.353492, 14.853672], [8.961454, 8.656243, 13.07432], [9.594662, 6.280095, 20.124327], [7.864371, 4.582847, 18.344975], [7.231163, 6.958995, 16.599323], [9.594662, 6.280095, 14.853672], [7.864371, 4.582847, 13.07432], [8.497579, 2.206698, 20.124327], [6.767288, 0.50945, 18.344975], [6.13408, 2.885598, 16.599323], [8.497579, 2.206698, 14.853672], [6.767288, 0.50945, 13.07432], [7.695038, 13.408539, 20.124327], [5.964747, 11.711291, 18.344975], [5.331539, 14.087439, 16.599323], [7.695038, 13.408539, 14.853672], [5.964747, 11.711291, 13.07432], [6.597955, 9.335143, 20.124327], [4.867664, 7.637894, 18.344975], [4.234456, 10.014043, 16.599323], [6.597955, 9.335143, 14.853672], [4.867664, 7.637894, 13.07432], [5.500873, 5.261746, 20.124327], [3.770581, 3.564497, 18.344975], [3.137373, 5.940646, 16.599323], [5.500873, 5.261746, 14.853672], [3.770581, 3.564497, 13.07432], [4.40379, 1.188349, 20.124327], [2.96804, 14.766338, 18.344975], [2.04029, 1.867249, 16.599323], [4.40379, 1.188349, 14.853672], [2.96804, 14.766338, 13.07432], [3.601249, 12.39019, 20.124327], [1.870957, 10.692942, 18.344975], [1.237749, 13.06909, 16.599323], [3.601249, 12.39019, 14.853672], [1.870957, 10.692942, 13.07432], [2.504166, 8.316793, 20.124327], [0.773875, 6.619545, 18.344975], [15.418742, 8.995693, 16.599323], [2.504166, 8.316793, 14.853672], [0.773875, 6.619545, 13.07432], [1.407083, 4.243397, 20.124327], [14.954868, 2.546148, 18.344975], [14.32166, 4.922297, 16.599323], [1.407083, 4.243397, 14.853672], [14.954868, 2.546148, 13.07432], [0.31, 0.17, 20.124327], [14.152327, 13.747989, 18.344975], [13.224577, 0.8489, 16.599323], [0.31, 0.17, 14.853672], [14.152327, 13.747989, 13.07432]]}, "relaxed": {"symbols": ["Cu", "S", "S", "W", "S", "S", "Cu", "Cu", "S", "S", "W", "S", "S", "Cu", "Cu", "S", "S", "W", "S", "S", "Cu", "Cu", "S", "S", "W", "S", "S", "Cu", "Cu", "S", "S", "W", "S", "S", "Cu", "Cu", "S", "S", "W", "S", "S", "Cu", "Cu", "S", "S", "W", "S", "S", "Cu", "Cu", "S", "S", "W", "S", "S", "Cu", "Te", "Bi", "S", "Bi", "Te", "Te", "Bi", "S", "Bi", "Te", "Te", "Bi", "S", "Bi", "Te", "Te", "Bi", "S", "Bi", "Te", "Te", "Bi", "S", "Bi", "Te", "Te", "Bi", "S", "Bi", "Te", "Te", "Bi", "S", "Bi", "Te", "Te", "Bi", "S", "Bi", "Te", "Te", "Bi", "S", "Bi", "Te", "Te", "Bi", "S", "Bi", "Te", "Te", "Bi", "S", "Bi", "Te", "Te", "Bi", "S", "Bi", "Te", "Te", "Bi", "S", "Bi", "Te", "Te", "Bi", "S", "Bi", "Te", "Te", "Bi", "S", "Bi", "Te"], "cell": [[15.278076, 0.0, 0.0], [0.294542, 15.275238, 0.0], [0.0, 0.0, 27.029055]], "positions": [[2.296381, 5.922975, 8.273962], [2.293069, 7.891264, 7.072617], [4.130796, 5.791292, 9.665326], [0.406432, 7.827925, 8.260595], [4.229327, 9.892523, 9.753857], [6.112712, 7.876099, 7.138206], [2.328351, 9.758791, 8.456598], [6.103462, 9.785773, 8.426327], [6.058831, 11.685345, 7.125948], [8.062037, 9.729028, 9.623752], [4.252163, 11.701983, 8.434793], [8.152559, 13.663334, 9.71769], [10.121033, 11.736735, 7.059371], [6.234835, 13.592343, 8.419253], [2.400163, 13.624006, 8.432674], [2.044424, 0.173798, 7.027795], [4.314669, 13.534638, 9.711207], [0.2309, 0.25279, 8.3315], [4.097848, 2.175832, 9.586469], [6.113467, 0.217711, 7.11304], [2.215355, 2.123226, 8.237952], [6.062958, 2.127921, 8.399836], [6.053807, 4.045364, 7.122195], [7.933468, 2.025606, 9.735794], [4.171695, 4.010345, 8.31687], [8.023494, 6.109184, 9.673012], [9.864732, 4.029736, 7.064359], [6.079802, 5.956201, 8.439854], [9.860162, 5.987529, 8.28288], [9.761867, 7.890052, 6.983321], [11.833527, 5.963034, 9.453222], [7.990137, 7.902693, 8.340498], [11.867999, 9.789177, 9.56332], [13.906227, 7.907585, 6.908132], [9.948123, 9.793084, 8.280716], [13.797782, 9.734068, 8.310843], [13.784611, 11.701523, 7.111014], [0.371963, 9.565585, 9.666628], [11.936978, 11.665484, 8.358831], [15.786794, 13.774503, 9.722861], [2.412401, 11.691942, 7.17761], [13.871675, 13.596675, 8.451061], [10.071131, 13.574714, 8.446758], [9.758949, 0.217443, 7.171952], [11.964762, 13.430781, 9.73634], [7.916756, 0.211098, 8.426216], [11.792321, 2.34502, 9.646531], [13.655246, 0.205908, 7.093066], [9.834969, 2.156662, 8.439963], [13.641018, 2.180257, 8.282638], [13.529268, 4.01732, 6.893467], [0.299292, 2.136085, 9.523433], [11.753581, 4.088387, 8.24962], [15.603699, 5.945088, 9.450832], [2.403145, 4.033951, 6.954565], [13.717905, 5.958553, 8.11635], [14.641007, 11.210813, 19.982284], [12.88381, 9.511947, 18.21216], [12.252672, 11.866725, 16.45875], [14.612679, 11.191148, 14.719289], [12.88536, 9.462069, 12.951597], [13.524956, 7.143281, 19.988591], [11.775869, 5.428929, 18.223938], [11.138153, 7.796133, 16.469222], [13.501019, 7.110064, 14.747409], [11.756802, 5.381382, 12.973981], [12.424844, 3.063677, 19.996772], [10.679688, 1.357424, 18.212933], [10.020134, 3.709323, 16.488886], [12.377971, 3.025625, 14.752446], [10.637054, 1.317134, 12.949002], [11.638302, 14.261505, 19.987638], [9.888462, 12.567946, 18.199921], [9.237344, 14.927668, 16.463432], [11.589447, 14.225295, 14.715088], [9.867237, 12.511429, 12.910883], [10.536613, 10.203434, 19.982187], [8.789406, 8.495269, 18.201739], [8.160299, 10.863409, 16.445968], [10.514181, 10.159484, 14.706799], [8.790121, 8.427591, 12.932297], [9.421129, 6.134535, 19.990739], [7.688197, 4.418784, 18.210315], [7.045268, 6.803183, 16.461225], [9.397884, 6.085921, 14.731381], [7.653913, 4.379219, 12.940378], [8.328354, 2.05778, 19.988187], [6.597362, 0.348223, 18.195909], [5.937332, 2.723095, 16.457464], [8.282371, 2.012627, 14.711952], [6.541089, 0.319064, 12.907145], [7.543862, 13.265317, 19.9767], [5.802816, 11.558703, 18.185123], [5.161922, 13.926935, 16.443278], [7.506458, 13.225566, 14.67498], [5.781269, 11.523624, 12.887537], [6.439344, 9.200223, 19.975869], [4.70282, 7.483979, 18.202237], [4.07914, 9.869469, 16.439208], [6.422908, 9.168043, 14.690564], [4.678233, 7.460155, 12.92341], [5.329389, 5.124936, 19.983267], [3.599379, 3.403739, 18.207914], [2.954911, 5.787171, 16.455489], [5.30028, 5.097226, 14.712624], [3.540139, 3.402184, 12.942254], [4.246629, 1.044252, 19.979996], [2.803513, 14.607868, 18.196647], [1.853175, 1.6984, 16.461965], [4.200373, 1.022734, 14.6974], [2.737336, 14.607306, 12.914986], [3.458311, 12.245755, 19.973304], [1.71012, 10.537759, 18.20176], [1.085802, 12.895495, 16.449606], [3.42756, 12.231622, 14.683096], [1.686783, 10.519912, 12.922674], [2.347911, 8.171793, 19.981001], [0.601814, 6.458454, 18.217804], [15.254403, 8.827146, 16.457938], [2.325898, 8.158039, 14.715726], [0.575011, 6.442287, 12.962092], [1.243009, 4.090884, 19.987063], [14.77588, 2.377128, 18.220051], [14.122429, 4.738527, 16.48187], [1.204565, 4.076227, 14.74281], [14.716755, 2.366576, 12.971308], [0.160956, 0.008389, 19.984638], [13.980691, 13.583241, 18.208852], [13.031821, 0.649828, 16.479545], [0.112782, -0.007567, 14.723845], [13.942896, 13.554828, 12.944411]]}}, "notes_on_the_results": {"warnings": ["In this cell Cu₂WS₄ ripples by 0.3 Å from crest to trough, in r²SCAN+rVV10. The spacing is between the faces' mean heights, and the binding is against the sheets held in that shape."]}, "run_times": ["HSE06 bands of a free sheet in our DFT code, on 12×12 k-points (5 atoms): 15 s on 16 vCPUs (AMD EPYC).", "HSE06 bands of a free sheet with spin–orbit coupling in our DFT code, on 12×12 k-points (5 atoms): 1,096 s on 16 vCPUs (Intel Xeon).", "r²SCAN bands of a free sheet with spin–orbit coupling in our DFT code, on 24×24 k-points (5 atoms): 25 s on 16 vCPUs (Intel Xeon).", "relaxation in r²SCAN+rVV10, in our DFT code (131 atoms): 191 s on 32 vCPUs (AMD EPYC).", "single point in r²SCAN+rVV10, in our DFT code (131 atoms): 70 s on 32 vCPUs (Intel Xeon).", "single point in r²SCAN+rVV10, in our DFT code, 2 runs (56 to 75 atoms): 34 to 43 s each on 16 vCPUs (AMD EPYC)."]}